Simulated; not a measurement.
{"formula": "Li3IrF7", "space_group": "Cm", "property": "magnetic ground state among collinear orders", "method": {"name": "r²SCAN", "program": "The DFT code, and the DFT code for spin–orbit coupling, in r²SCAN's locally collinear form", "known_error": "On insulators without a U in our tests, it told rightly whether a magnet has a net moment or is an antiferromagnet in 124 of 135, missed measured ordered moments by 0.4 μB on average, and gave an order to 9 of 22 that really have none. Its competing phases and elements may have used any of our builds. Put on one zero, their energies agreed within 0.13 meV per atom in nine of ten, but about one magnetic run in fifty ended in another state."}, "notes": ["The moments are spins alone, and a site's is that within a sphere whose radius is about 0.4 of its atom's shortest bond. That holds only a third to three quarters of a 4d or 5d ion's spin.", "A label such as F2 counts that element's sites, in the structure's order.", "The values with spin–orbit coupling rest on a further run, with no atom moved and the spins started along c. All the others leave it out.", "The magnetic orders were compared without spin–orbit coupling, which is strong on Ir, and can change which is lowest."], "caution": "Some of these results are doubtful; see the notes after them.", "values": {"magnetic_order": "ferromagnetic", "kind_of_order_is_decided_in_this_method": false, "net_moment_μB_per_formula_unit": 1.0, "magnetisation_T": 0.086, "site_moments_μB": {"Ir": 0.51, "F2": 0.07, "F3": 0.06, "F4": 0.03}, "with_spin_orbit": {"sizes_of_spin_moments_μB": {"Ir": 0.09}, "net_spin_moment_μB_per_formula_unit": 0.18}, "without_it_on_the_same_k_points": {"sizes_of_spin_moments_μB": {"Ir": 0.51}, "net_spin_moment_μB_per_formula_unit": 1.0}, "list_of_orders": [{"order": "parallel spins", "energy_meV_per_magnetic_atom": 0}, {"order": "spins opposed in none of the Ir–Ir pairs at 5.02 Å and all at 5.61 Å", "energy_meV_per_magnetic_atom": 0.0}, {"order": "spins opposed in half of the Ir–Ir pairs at 5.02 Å and all at 5.61 Å", "energy_meV_per_magnetic_atom": 0.2}, {"order": "spins opposed in half of the Ir–Ir pairs at 5.02 Å and none at 5.61 Å", "energy_meV_per_magnetic_atom": 0.2}, {"order": "spins opposed in all of the Ir–Ir pairs at 5.02 Å and all at 5.61 Å", "energy_meV_per_magnetic_atom": 0.4}]}, "structure": {"cell": {"a": 6.892, "b": 7.31, "c": 5.612, "beta": 107.6}, "sites": [["Li", "2a", 0, 0, 0], ["Li", "4b", 0.1032, 0.2244, 0.4172], ["Ir", "2a", 0.4762, 0, 0.8252], ["F", "2a", 0.021, 0, 0.3202], ["F", "2a", 0.2073, 0, 0.8553], ["F", "2a", 0.7393, 0, 0.7727], ["F", "4b", 0.0531, 0.3078, 0.0766], ["F", "4b", 0.3992, 0.1907, 0.5658]], "relaxed_in": "r²SCAN", "starting_structure": "a calculated one from the Alexandria database"}, "ground_state": {"method": "r²SCAN", "program": "The DFT code, and the DFT code for spin–orbit coupling, in r²SCAN's locally collinear form", "energy_above_hull_meV_per_atom": 67}, "notes_on_the_results": {"notes": ["By their coarse meshes of k-points, the list's energies can be several meV off.", "The lowest orders that were compared lie within 1 meV per magnetic atom of each other, so in this method the crystal would order only below about 10 K, if at all, unless other pairs of spins couple more strongly.", "The magnetic order is undecided, since the lowest states are too close to rank with confidence. One of them has opposed spins and no net moment, and the values are for another.", "This is the lowest state found from seven collinear starts. The list's distances and energies, per Ir, are from rougher runs with fewer k-points, on the structure relaxed from parallel spins. With the full k-points, and relaxed only where that promised a gain, the best other state lies within 0.1 meV per Ir of it. In the rougher runs, an opposed order at +0.4 meV per Ir has a gap in r²SCAN that is 0.10 eV wider than parallel spins'. The list leaves out further states, from +0.4 up.", "Without a U, the gap in r²SCAN of a compound with moments on an open d shell can be several times too narrow.", "The two runs' gaps are 0.87 eV with the coupling and 0.52 eV without it, and the gap that is given adds that change to the ground state's own. The spins' common axis was held where it started, and another may be lower in energy.", "With spin–orbit coupling, Ir's spin density can point many ways within each atom, and r²SCAN has no unique form for that. The run with it takes the locally collinear form, which follows the spin's direction at each point. The gap and Ir's spin can depend strongly on that choice, and on the code. The projected form, which is the DFT code's default and takes only the spin along one axis, tends to give narrower gaps, and the multicollinear form wider ones. None is known to be the most accurate.", "The integral of the spin density's size, whatever its direction, is 1.08 μB per formula unit with the coupling and 1.08 without it."]}}